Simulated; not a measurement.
{"material": "amorphous Hf₀.₆Ti₀.₄O₂ on 4H-SiC", "family": "amorphous insulators on GaN and silicon carbide", "design": {"channel": "4H-SiC", "host": "Hf", "guest": "Ti", "share": 0.4, "nitrogen": 0}, "what": "one periodic stack of amorphous Hf₀.₆Ti₀.₄O₂ and 4H-SiC(0001), with two interfaces", "formula": "Hf18Ti12C120H24O72Si120", "method": "Quenched from the melt with the learned potential PET-MAD, and partly relaxed in r²SCAN with the channel's inner planes held. The barriers use this stack's line-up, HSE06 edges for the channel, and dielectric-dependent PBE0 edges for the vibrating glass. The channel is two mirrored halves, whose backs are capped with hydrogen and face each other across a gap.", "check_against_measurements": {"summary": "Barriers for holes were compared with 18 photoemission values from three groups, mostly of simple oxides on GaN. A change of insulator within one group's values was 0.63 eV off, against 1.03 eV for predicting no change, but among the metal oxides alone it was hardly better than predicting no change. Barriers for electrons failed the same check (1.6 eV off, no better than no change), and oxynitrides, the interface's own dipole and the other properties are unchecked.", "properties": {"barrier for holes": {"bar": "missed, with an error in a change of 0.63 eV, where 0.5 was allowed and predicting no change gives 1.03", "least_change_taken_as_resolved": "0.65 eV"}}, "failed": {"barrier for electrons": "an error in a change of 1.63 eV, against a bar of 0.50 and 1.60 for predicting no change"}}, "known_limit": "Against 12 measured cases on GaN and SiC, ten of this method's conduction edges were within about 0.8 eV, as often high as low. MgO's was about 3 eV too low, and that of an oxide of Al and Ti 1.5 eV too high. So a change in the barrier for electrons between insulators was no better than predicting none.", "caveats": ["By our own rule, a cell is partly crystallised if its cations' strongest Bragg peak is over half a perfect crystal's. Glassy ones have 0.15 to 0.4 of it, and some lie between.", "The hybrid's gaps of these glasses can miss those of real films by about 2 eV either way. Silica's is 9.9 eV against a measured 8.9 (Afanas'ev and Stesmans, 2000), and MgO's barriers on GaN are 2.3 eV for holes and 0.1 for electrons, against a measured 1.2 and 2.8 (Supardan and colleagues, 2019)."], "against_photoemission": "This very pair wasn't compared. In the check's HfO₂ on 4H-SiC, the insulator's conduction edge over the channel's valence edge is 0.23 eV above one group's measured value, and the barrier for holes is 0.57 eV above one group's measured value. This design may miss by another amount.", "quench_ps": 13.8, "partly_crystallised": false, "strongest_bragg_peak_of_the_cations": 0.483, "barriers_ev": {"electrons": 0.619, "holes": 1.576}, "r2scan_gap_at_one_k_point_ev": 1.589, "largest_force_left_ev_angstrom": 0.068, "structure_from_learned_potential": {"lattice_angstrom": [[9.228, 5.328, 0.0], [-9.228, 5.328, 0.0], [0.0, 0.0, 43.034]], "sites_fractional": [["Si", 0.9935, 0.5028, 0.6373], ["Si", 0.1613, 0.8311, 0.6373], ["Si", 0.9992, 0.0053, 0.6371], ["Si", 0.1617, 0.3351, 0.637], ["Si", 0.3288, 0.6695, 0.6377], ["Si", 0.3277, 0.1685, 0.638], ["Si", 0.4962, 0.5043, 0.6375], ["Si", 0.6633, 0.8339, 0.6363], ["Si", 0.4947, 0.9995, 0.636], ["Si", 0.6615, 0.3348, 0.6364], ["Si", 0.8302, 0.6693, 0.6365], ["Si", 0.8308, 0.1712, 0.6353], ["C", 0.1626, 0.6666, 0.6223], ["C", 0.3283, 0.0004, 0.623], ["C", 0.1642, 0.1694, 0.6221], ["C", 0.329, 0.5025, 0.6227], ["C", 0.4968, 0.8341, 0.6221], ["C", 0.4952, 0.3351, 0.6232], ["C", 0.6644, 0.6684, 0.6218], ["C", 0.8307, 0.0027, 0.6224], ["C", 0.6621, 0.1674, 0.6218], ["C", 0.8278, 0.5014, 0.622], ["C", 0.9981, 0.8365, 0.6226], ["C", 0.9963, 0.3372, 0.622], ["Si", 0.166, 0.6663, 0.5785], ["Si", 0.3321, 1.0, 0.5787], ["Si", 0.1665, 0.1671, 0.5784], ["Si", 0.3325, 0.5005, 0.5788], ["Si", 0.4994, 0.8332, 0.5783], ["Si", 0.499, 0.3337, 0.5788], ["Si", 0.6663, 0.6667, 0.5783], ["Si", 0.833, 0.0003, 0.5783], ["Si", 0.6659, 0.1667, 0.5781], ["Si", 0.8323, 0.5002, 0.5783], ["Si", 0.9999, 0.834, 0.5786], ["Si", 0.9996, 0.3344, 0.5783], ["C", 0.1667, 0.5, 0.5638], ["C", 0.3333, 0.8333, 0.5638], ["C", 0.1667, 1.0, 0.5638], ["C", 0.3333, 0.3333, 0.5638], ["C", 0.5, 0.6667, 0.5638], ["C", 0.5, 0.1667, 0.5638], ["C", 0.6667, 0.5, 0.5638], ["C", 0.8333, 0.8333, 0.5638], ["C", 0.6667, 1.0, 0.5638], ["C", 0.8333, 0.3333, 0.5638], ["C", 0.0, 0.6667, 0.5638], ["C", 0.0, 0.1667, 0.5638], ["Si", 0.1667, 0.5, 0.5198], ["Si", 0.3333, 0.8333, 0.5198], ["Si", 0.1667, 1.0, 0.5198], ["Si", 0.3333, 0.3333, 0.5198], ["Si", 0.5, 0.6667, 0.5198], ["Si", 0.5, 0.1667, 0.5198], ["Si", 0.6667, 0.5, 0.5198], ["Si", 0.8333, 0.8333, 0.5198], ["Si", 0.6667, 1.0, 0.5198], ["Si", 0.8333, 0.3333, 0.5198], ["Si", 0.0, 0.6667, 0.5198], ["Si", 0.0, 0.1667, 0.5198], ["C", 0.1667, 0.6667, 0.5051], ["C", 0.3333, 0.0, 0.5051], ["C", 0.1667, 0.1667, 0.5051], ["C", 0.3333, 0.5, 0.5051], ["C", 0.5, 0.8333, 0.5051], ["C", 0.5, 0.3333, 0.5051], ["C", 0.6667, 0.6667, 0.5051], ["C", 0.8333, 0.0, 0.5051], ["C", 0.6667, 0.1667, 0.5051], ["C", 0.8333, 0.5, 0.5051], ["C", 0.0, 0.8333, 0.5051], ["C", 0.0, 0.3333, 0.5051], ["Si", 0.1667, 0.6667, 0.4613], ["Si", 0.3333, 0.0, 0.4613], ["Si", 0.1667, 0.1667, 0.4613], ["Si", 0.3333, 0.5, 0.4613], ["Si", 0.5, 0.8333, 0.4613], ["Si", 0.5, 0.3333, 0.4613], ["Si", 0.6667, 0.6667, 0.4613], ["Si", 0.8333, 0.0, 0.4613], ["Si", 0.6667, 0.1667, 0.4613], ["Si", 0.8333, 0.5, 0.4613], ["Si", 0.0, 0.8333, 0.4613], ["Si", 0.0, 0.3333, 0.4613], ["C", 1.0, 0.5, 0.4468], ["C", 0.1667, 0.8333, 0.4468], ["C", 0.0, 0.0, 0.4468], ["C", 0.1667, 0.3333, 0.4468], ["C", 0.3333, 0.6667, 0.4468], ["C", 0.3333, 0.1667, 0.4468], ["C", 0.5, 0.5, 0.4468], ["C", 0.6667, 0.8333, 0.4468], ["C", 0.5, 1.0, 0.4468], ["C", 0.6667, 0.3333, 0.4468], ["C", 0.8333, 0.6667, 0.4468], ["C", 0.8333, 0.1667, 0.4468], ["Si", 1.0, 0.5, 0.4028], ["Si", 0.1667, 0.8333, 0.4028], ["Si", 0.0, 0.0, 0.4028], ["Si", 0.1667, 0.3333, 0.4028], ["Si", 0.3333, 0.6667, 0.4028], ["Si", 0.3333, 0.1667, 0.4028], ["Si", 0.5, 0.5, 0.4028], ["Si", 0.6667, 0.8333, 0.4028], ["Si", 0.5, 1.0, 0.4028], ["Si", 0.6667, 0.3333, 0.4028], ["Si", 0.8333, 0.6667, 0.4028], ["Si", 0.8333, 0.1667, 0.4028], ["C", 0.1667, 0.6667, 0.3881], ["C", 0.3333, 0.0, 0.3881], ["C", 0.1667, 0.1667, 0.3881], ["C", 0.3333, 0.5, 0.3881], ["C", 0.5, 0.8333, 0.3881], ["C", 0.5, 0.3333, 0.3881], ["C", 0.6667, 0.6667, 0.3881], ["C", 0.8333, 0.0, 0.3881], ["C", 0.6667, 0.1667, 0.3881], ["C", 0.8333, 0.5, 0.3881], ["C", 0.0, 0.8333, 0.3881], ["C", 0.0, 0.3333, 0.3881], ["H", 0.1667, 0.6667, 0.3633], ["H", 0.3333, 0.0, 0.3633], ["H", 0.1667, 0.1667, 0.3633], ["H", 0.3333, 0.5, 0.3633], ["H", 0.5, 0.8333, 0.3633], ["H", 0.5, 0.3333, 0.3633], ["H", 0.6667, 0.6667, 0.3633], ["H", 0.8333, 0.0, 0.3633], ["H", 0.6667, 0.1667, 0.3633], ["H", 0.8333, 0.5, 0.3633], ["H", 0.0, 0.8333, 0.3633], ["H", 0.0, 0.3333, 0.3633], ["Si", 0.9996, 0.5021, 0.9984], ["Si", 0.1689, 0.8355, 0.0081], ["Si", 0.0017, 0.0048, 0.9999], ["Si", 0.1659, 0.3366, 0.9992], ["Si", 0.3374, 0.6673, 0.9984], ["Si", 0.3345, 0.1718, 1.0], ["Si", 0.5014, 0.5009, 0.0006], ["Si", 0.6677, 0.8335, 0.9991], ["Si", 0.506, 0.0023, 0.9992], ["Si", 0.6651, 0.3327, 0.9997], ["Si", 0.8339, 0.6663, 0.0005], ["Si", 0.8321, 0.1649, 0.9998], ["C", 0.1691, 0.6674, 0.0138], ["C", 0.337, 0.0028, 0.0139], ["C", 0.1676, 0.1704, 0.0144], ["C", 0.3329, 0.5011, 0.0143], ["C", 0.5008, 0.8336, 0.0137], ["C", 0.5005, 0.3349, 0.0153], ["C", 0.6689, 0.6689, 0.0145], ["C", 0.8331, 0.9989, 0.0146], ["C", 0.6677, 0.1672, 0.0149], ["C", 0.8343, 0.5002, 0.0141], ["C", 0.0016, 0.8363, 0.0145], ["C", 0.9988, 0.3352, 0.0137], ["Si", 0.1672, 0.6659, 0.059], ["Si", 0.3349, 0.0012, 0.0591], ["Si", 0.1669, 0.1683, 0.0583], ["Si", 0.3332, 0.5, 0.0582], ["Si", 0.5006, 0.8333, 0.0581], ["Si", 0.5, 0.3339, 0.0586], ["Si", 0.6668, 0.6671, 0.0584], ["Si", 0.8329, 0.9998, 0.0584], ["Si", 0.6672, 0.1667, 0.0584], ["Si", 0.833, 0.4992, 0.0582], ["Si", 0.9996, 0.834, 0.0593], ["Si", 0.9992, 0.3334, 0.058], ["C", 0.1667, 0.5, 0.073], ["C", 0.3333, 0.8333, 0.073], ["C", 0.1667, 1.0, 0.073], ["C", 0.3333, 0.3333, 0.073], ["C", 0.5, 0.6667, 0.073], ["C", 0.5, 0.1667, 0.073], ["C", 0.6667, 0.5, 0.073], ["C", 0.8333, 0.8333, 0.073], ["C", 0.6667, 1.0, 0.073], ["C", 0.8333, 0.3333, 0.073], ["C", 0.0, 0.6667, 0.073], ["C", 0.0, 0.1667, 0.073], ["Si", 0.1667, 0.5, 0.117], ["Si", 0.3333, 0.8333, 0.117], ["Si", 0.1667, 1.0, 0.117], ["Si", 0.3333, 0.3333, 0.117], ["Si", 0.5, 0.6667, 0.117], ["Si", 0.5, 0.1667, 0.117], ["Si", 0.6667, 0.5, 0.117], ["Si", 0.8333, 0.8333, 0.117], ["Si", 0.6667, 1.0, 0.117], ["Si", 0.8333, 0.3333, 0.117], ["Si", 0.0, 0.6667, 0.117], ["Si", 0.0, 0.1667, 0.117], ["C", 0.1667, 0.6667, 0.1317], ["C", 0.3333, 0.0, 0.1317], ["C", 0.1667, 0.1667, 0.1317], ["C", 0.3333, 0.5, 0.1317], ["C", 0.5, 0.8333, 0.1317], ["C", 0.5, 0.3333, 0.1317], ["C", 0.6667, 0.6667, 0.1317], ["C", 0.8333, 0.0, 0.1317], ["C", 0.6667, 0.1667, 0.1317], ["C", 0.8333, 0.5, 0.1317], ["C", 0.0, 0.8333, 0.1317], ["C", 0.0, 0.3333, 0.1317], ["Si", 0.1667, 0.6667, 0.1755], ["Si", 0.3333, 0.0, 0.1755], ["Si", 0.1667, 0.1667, 0.1755], ["Si", 0.3333, 0.5, 0.1755], ["Si", 0.5, 0.8333, 0.1755], ["Si", 0.5, 0.3333, 0.1755], ["Si", 0.6667, 0.6667, 0.1755], ["Si", 0.8333, 0.0, 0.1755], ["Si", 0.6667, 0.1667, 0.1755], ["Si", 0.8333, 0.5, 0.1755], ["Si", 0.0, 0.8333, 0.1755], ["Si", 0.0, 0.3333, 0.1755], ["C", 1.0, 0.5, 0.19], ["C", 0.1667, 0.8333, 0.19], ["C", 0.0, 0.0, 0.19], ["C", 0.1667, 0.3333, 0.19], ["C", 0.3333, 0.6667, 0.19], ["C", 0.3333, 0.1667, 0.19], ["C", 0.5, 0.5, 0.19], ["C", 0.6667, 0.8333, 0.19], ["C", 0.5, 1.0, 0.19], ["C", 0.6667, 0.3333, 0.19], ["C", 0.8333, 0.6667, 0.19], ["C", 0.8333, 0.1667, 0.19], ["Si", 1.0, 0.5, 0.234], ["Si", 0.1667, 0.8333, 0.234], ["Si", 0.0, 0.0, 0.234], ["Si", 0.1667, 0.3333, 0.234], ["Si", 0.3333, 0.6667, 0.234], ["Si", 0.3333, 0.1667, 0.234], ["Si", 0.5, 0.5, 0.234], ["Si", 0.6667, 0.8333, 0.234], ["Si", 0.5, 1.0, 0.234], ["Si", 0.6667, 0.3333, 0.234], ["Si", 0.8333, 0.6667, 0.234], ["Si", 0.8333, 0.1667, 0.234], ["C", 0.1667, 0.6667, 0.2487], ["C", 0.3333, 0.0, 0.2487], ["C", 0.1667, 0.1667, 0.2487], ["C", 0.3333, 0.5, 0.2487], ["C", 0.5, 0.8333, 0.2487], ["C", 0.5, 0.3333, 0.2487], ["C", 0.6667, 0.6667, 0.2487], ["C", 0.8333, 0.0, 0.2487], ["C", 0.6667, 0.1667, 0.2487], ["C", 0.8333, 0.5, 0.2487], ["C", 0.0, 0.8333, 0.2487], ["C", 0.0, 0.3333, 0.2487], ["H", 0.1667, 0.6667, 0.2736], ["H", 0.3333, 0.0, 0.2736], ["H", 0.1667, 0.1667, 0.2736], ["H", 0.3333, 0.5, 0.2736], ["H", 0.5, 0.8333, 0.2736], ["H", 0.5, 0.3333, 0.2736], ["H", 0.6667, 0.6667, 0.2736], ["H", 0.8333, 0.0, 0.2736], ["H", 0.6667, 0.1667, 0.2736], ["H", 0.8333, 0.5, 0.2736], ["H", 0.0, 0.8333, 0.2736], ["H", 0.0, 0.3333, 0.2736], ["O", 0.3691, 0.8928, 0.7873], ["Hf", 0.3247, 0.3338, 0.8754], ["Hf", 0.6722, 0.462, 0.8738], ["O", 0.6513, 0.3214, 0.9626], ["O", 0.1217, 0.5001, 0.7899], ["O", 0.6631, 0.8255, 0.6744], ["Hf", 0.5022, 0.5743, 0.8103], ["O", 0.6263, 0.5039, 0.7798], ["O", 0.6859, 0.0037, 0.7931], ["Ti", 0.6654, 0.0003, 0.9322], ["O", 0.9841, 0.0082, 0.8261], ["O", 0.1553, 0.8124, 0.6753], ["O", 0.6414, 0.1758, 0.7331], ["O", 0.8733, 0.2137, 0.8429], ["Ti", 0.5257, 0.8551, 0.862], ["O", 0.1027, 0.6467, 0.9027], ["O", 0.4503, 0.8264, 0.7268], ["O", 0.4929, 0.3269, 0.9014], ["Ti", 0.2787, 0.8138, 0.7085], ["O", 0.6969, 0.3047, 0.8542], ["Hf", 0.9945, 0.2162, 0.7074], ["O", 0.4482, 0.2813, 0.7343], ["Hf", 0.3368, 0.0223, 0.8173], ["O", 0.187, 0.858, 0.8485], ["O", 0.5055, 0.513, 0.9632], ["O", 0.8092, 0.3441, 0.7862], ["O", 0.2167, 0.0489, 0.7858], ["O", 0.3384, 0.0074, 0.9106], ["Hf", 0.6215, 0.3304, 0.76], ["Ti", 0.9721, 0.5029, 0.7672], ["O", 0.8346, 0.0306, 0.7223], ["O", 0.8299, 0.0711, 0.9068], ["O", 0.993, 0.0126, 0.675], ["O", 0.8778, 0.6343, 0.8645], ["O", 0.8188, 0.5028, 0.7357], ["O", 0.6936, 0.6221, 0.908], ["O", 0.2902, 0.9769, 0.7241], ["O", 0.3343, 0.6572, 0.9601], ["O", 0.4954, 0.5216, 0.6746], ["O", 0.6678, 0.7069, 0.7309], ["Hf", 0.6886, 0.1739, 0.8178], ["Hf", 0.0162, 0.1612, 0.9322], ["O", 0.3398, 0.1679, 0.9628], ["Hf", 0.1868, 0.9925, 0.8857], ["O", 0.7278, 0.7279, 0.8107], ["Hf", 0.8993, 0.6502, 0.9214], ["Ti", 0.0602, 0.0672, 0.7867], ["O", 0.4844, 0.7095, 0.7801], ["O", 0.0114, 0.366, 0.7365], ["O", 0.0407, 0.2308, 0.7914], ["Ti", 0.0566, 0.6634, 0.8608], ["O", 0.8901, 0.9158, 0.7727], ["Hf", 0.5371, 0.6454, 0.9287], ["Hf", 0.169, 0.5276, 0.9291], ["O", 0.1872, 0.3614, 0.8495], ["Ti", 0.9511, 0.629, 0.7044], ["O", 0.9765, 0.5132, 0.6748], ["Hf", 0.8096, 0.6927, 0.7669], ["Hf", 0.4838, 0.6561, 0.7055], ["O", 0.1513, 0.3401, 0.9607], ["Ti", 0.7945, 0.9203, 0.8154], ["O", 0.3292, 0.5072, 0.7285], ["Hf", 0.2013, 0.3958, 0.7615], ["O", 0.3381, 0.6896, 0.6757], ["O", 0.6547, 0.8317, 0.9602], ["O", 0.0044, 0.0152, 0.9625], ["O", 0.8492, 0.676, 0.9634], ["O", 0.1181, 0.6658, 0.7283], ["O", 0.0207, 0.5244, 0.9606], ["O", 0.5262, 0.1942, 0.797], ["Ti", 0.5074, 0.877, 0.7691], ["O", 0.4966, 0.0048, 0.6746], ["O", 0.023, 0.3424, 0.9087], ["O", 0.3166, 0.1672, 0.6758], ["O", 0.0248, 0.4947, 0.8468], ["O", 0.9478, 0.7853, 0.7273], ["O", 0.6571, 0.3194, 0.6747], ["O", 0.1414, 0.3242, 0.6741], ["O", 0.3053, 0.1515, 0.8517], ["Ti", 0.054, 0.3561, 0.8254], ["O", 0.6379, 0.1345, 0.9095], ["O", 0.8071, 0.4339, 0.9063], ["O", 0.5203, 0.0131, 0.9611], ["O", 0.5085, 0.0077, 0.8426], ["O", 0.166, 0.1673, 0.9023], ["O", 0.8262, 0.1828, 0.6742], ["O", 0.3437, 0.5095, 0.9072], ["O", 0.512, 0.4708, 0.8504], ["O", 0.8288, 0.1456, 0.9618], ["Hf", 0.8333, 0.8623, 0.7046], ["O", 0.0096, 0.8489, 0.9068], ["O", 0.1435, 0.1891, 0.7363], ["Ti", 0.2881, 0.145, 0.7178], ["Ti", 0.652, 0.1633, 0.6932], ["O", 0.4415, 0.6893, 0.8426], ["O", 0.3364, 0.4039, 0.7933], ["O", 0.8397, 0.6805, 0.6747], ["Hf", 0.4914, 0.1845, 0.9328], ["Hf", 0.8275, 0.2689, 0.8872], ["O", 0.958, 0.6466, 0.7853], ["O", 0.5424, 0.8314, 0.9067], ["O", 0.7082, 0.9162, 0.8525]]}, "structure_after_r2scan": {"lattice_angstrom": [[9.228, 5.328, 0.0], [-9.228, 5.328, 0.0], [0.0, 0.0, 43.034]], "sites_fractional": [["Si", 0.9956, 0.4999, 0.6368], ["Si", 0.1633, 0.8286, 0.6375], ["Si", 0.0011, 0.0031, 0.6367], ["Si", 0.1639, 0.333, 0.6369], ["Si", 0.3314, 0.6673, 0.6377], ["Si", 0.3299, 0.1661, 0.6376], ["Si", 0.498, 0.5015, 0.6373], ["Si", 0.6655, 0.8314, 0.6363], ["Si", 0.4962, 0.9969, 0.6359], ["Si", 0.6634, 0.3326, 0.6364], ["Si", 0.8323, 0.6665, 0.6363], ["Si", 0.8328, 0.1682, 0.6352], ["C", 0.1647, 0.6647, 0.6223], ["C", 0.3299, 0.9981, 0.6231], ["C", 0.1663, 0.1675, 0.622], ["C", 0.3309, 0.5006, 0.6228], ["C", 0.4989, 0.8323, 0.6223], ["C", 0.4972, 0.333, 0.6231], ["C", 0.6662, 0.6661, 0.6219], ["C", 0.8322, 0.0004, 0.6223], ["C", 0.664, 0.1653, 0.622], ["C", 0.8296, 0.4991, 0.622], ["C", 1.0, 0.8344, 0.6227], ["C", 0.998, 0.3346, 0.622], ["Si", 0.1664, 0.666, 0.5786], ["Si", 0.3322, 0.9994, 0.5787], ["Si", 0.1668, 0.1668, 0.5784], ["Si", 0.3327, 0.5002, 0.5788], ["Si", 0.4997, 0.8328, 0.5784], ["Si", 0.4993, 0.3334, 0.5788], ["Si", 0.6666, 0.6663, 0.5783], ["Si", 0.8331, 0.9999, 0.5783], ["Si", 0.6662, 0.1663, 0.5781], ["Si", 0.8324, 0.4997, 0.5783], ["Si", 0.0003, 0.8337, 0.5786], ["Si", 0.9998, 0.3339, 0.5783], ["C", 0.1667, 0.5, 0.5638], ["C", 0.3333, 0.8333, 0.5638], ["C", 0.1667, 1.0, 0.5638], ["C", 0.3333, 0.3333, 0.5638], ["C", 0.5, 0.6667, 0.5638], ["C", 0.5, 0.1667, 0.5638], ["C", 0.6667, 0.5, 0.5638], ["C", 0.8333, 0.8333, 0.5638], ["C", 0.6667, 1.0, 0.5638], ["C", 0.8333, 0.3333, 0.5638], ["C", 0.0, 0.6667, 0.5638], ["C", 0.0, 0.1667, 0.5638], ["Si", 0.1667, 0.5, 0.5198], ["Si", 0.3333, 0.8333, 0.5198], ["Si", 0.1667, 1.0, 0.5198], ["Si", 0.3333, 0.3333, 0.5198], ["Si", 0.5, 0.6667, 0.5198], ["Si", 0.5, 0.1667, 0.5198], ["Si", 0.6667, 0.5, 0.5198], ["Si", 0.8333, 0.8333, 0.5198], ["Si", 0.6667, 1.0, 0.5198], ["Si", 0.8333, 0.3333, 0.5198], ["Si", 0.0, 0.6667, 0.5198], ["Si", 0.0, 0.1667, 0.5198], ["C", 0.1667, 0.6667, 0.5051], ["C", 0.3333, 0.0, 0.5051], ["C", 0.1667, 0.1667, 0.5051], ["C", 0.3333, 0.5, 0.5051], ["C", 0.5, 0.8333, 0.5051], ["C", 0.5, 0.3333, 0.5051], ["C", 0.6667, 0.6667, 0.5051], ["C", 0.8333, 0.0, 0.5051], ["C", 0.6667, 0.1667, 0.5051], ["C", 0.8333, 0.5, 0.5051], ["C", 0.0, 0.8333, 0.5051], ["C", 0.0, 0.3333, 0.5051], ["Si", 0.1667, 0.6667, 0.4613], ["Si", 0.3333, 0.0, 0.4613], ["Si", 0.1667, 0.1667, 0.4613], ["Si", 0.3333, 0.5, 0.4613], ["Si", 0.5, 0.8333, 0.4613], ["Si", 0.5, 0.3333, 0.4613], ["Si", 0.6667, 0.6667, 0.4613], ["Si", 0.8333, 0.0, 0.4613], ["Si", 0.6667, 0.1667, 0.4613], ["Si", 0.8333, 0.5, 0.4613], ["Si", 0.0, 0.8333, 0.4613], ["Si", 0.0, 0.3333, 0.4613], ["C", 1.0, 0.5, 0.4468], ["C", 0.1667, 0.8333, 0.4468], ["C", 0.0, 0.0, 0.4468], ["C", 0.1667, 0.3333, 0.4468], ["C", 0.3333, 0.6667, 0.4468], ["C", 0.3333, 0.1667, 0.4468], ["C", 0.5, 0.5, 0.4468], ["C", 0.6667, 0.8333, 0.4468], ["C", 0.5, 1.0, 0.4468], ["C", 0.6667, 0.3333, 0.4468], ["C", 0.8333, 0.6667, 0.4468], ["C", 0.8333, 0.1667, 0.4468], ["Si", 1.0, 0.5, 0.4028], ["Si", 0.1667, 0.8333, 0.4028], ["Si", 0.0, 0.0, 0.4028], ["Si", 0.1667, 0.3333, 0.4028], ["Si", 0.3333, 0.6667, 0.4028], ["Si", 0.3333, 0.1667, 0.4028], ["Si", 0.5, 0.5, 0.4028], ["Si", 0.6667, 0.8333, 0.4028], ["Si", 0.5, 1.0, 0.4028], ["Si", 0.6667, 0.3333, 0.4028], ["Si", 0.8333, 0.6667, 0.4028], ["Si", 0.8333, 0.1667, 0.4028], ["C", 0.1667, 0.6667, 0.3881], ["C", 0.3333, 0.0, 0.3881], ["C", 0.1667, 0.1667, 0.3881], ["C", 0.3333, 0.5, 0.3881], ["C", 0.5, 0.8333, 0.3881], ["C", 0.5, 0.3333, 0.3881], ["C", 0.6667, 0.6667, 0.3881], ["C", 0.8333, 0.0, 0.3881], ["C", 0.6667, 0.1667, 0.3881], ["C", 0.8333, 0.5, 0.3881], ["C", 0.0, 0.8333, 0.3881], ["C", 0.0, 0.3333, 0.3881], ["H", 0.1667, 0.6667, 0.3633], ["H", 0.3333, 0.0, 0.3633], ["H", 0.1667, 0.1667, 0.3633], ["H", 0.3333, 0.5, 0.3633], ["H", 0.5, 0.8333, 0.3633], ["H", 0.5, 0.3333, 0.3633], ["H", 0.6667, 0.6667, 0.3633], ["H", 0.8333, 0.0, 0.3633], ["H", 0.6667, 0.1667, 0.3633], ["H", 0.8333, 0.5, 0.3633], ["H", 0.0, 0.8333, 0.3633], ["H", 0.0, 0.3333, 0.3633], ["Si", 0.9997, 0.5022, 0.9977], ["Si", 0.1692, 0.8344, 0.0078], ["Si", 0.0024, 0.0025, 0.0001], ["Si", 0.167, 0.3348, 0.9994], ["Si", 0.3373, 0.6657, 0.9989], ["Si", 0.3356, 0.1699, 0.9998], ["Si", 0.5021, 0.4994, 0.0007], ["Si", 0.6683, 0.831, 0.9994], ["Si", 0.5067, 0.0, 0.9995], ["Si", 0.6658, 0.3311, 0.9996], ["Si", 0.8345, 0.6649, 0.0005], ["Si", 0.833, 0.1632, 0.9996], ["C", 0.169, 0.6663, 0.0138], ["C", 0.3376, 0.0012, 0.014], ["C", 0.1685, 0.1688, 0.0144], ["C", 0.3337, 0.4995, 0.0145], ["C", 0.5015, 0.8319, 0.014], ["C", 0.5011, 0.3334, 0.0152], ["C", 0.6693, 0.6671, 0.0148], ["C", 0.8338, 0.9975, 0.0147], ["C", 0.6688, 0.166, 0.0149], ["C", 0.8345, 0.4988, 0.0141], ["C", 0.0019, 0.8347, 0.0149], ["C", 0.9996, 0.3347, 0.0132], ["Si", 0.1669, 0.6658, 0.0589], ["Si", 0.3348, 0.0007, 0.0591], ["Si", 0.1672, 0.168, 0.0582], ["Si", 0.3334, 0.4996, 0.0582], ["Si", 0.5007, 0.833, 0.0581], ["Si", 0.5, 0.3337, 0.0584], ["Si", 0.6669, 0.6666, 0.0584], ["Si", 0.833, 0.9995, 0.0583], ["Si", 0.6675, 0.1665, 0.0583], ["Si", 0.833, 0.4987, 0.058], ["Si", 0.9997, 0.8337, 0.0593], ["Si", 0.9991, 0.3334, 0.0577], ["C", 0.1667, 0.5, 0.073], ["C", 0.3333, 0.8333, 0.073], ["C", 0.1667, 1.0, 0.073], ["C", 0.3333, 0.3333, 0.073], ["C", 0.5, 0.6667, 0.073], ["C", 0.5, 0.1667, 0.073], ["C", 0.6667, 0.5, 0.073], ["C", 0.8333, 0.8333, 0.073], ["C", 0.6667, 1.0, 0.073], ["C", 0.8333, 0.3333, 0.073], ["C", 0.0, 0.6667, 0.073], ["C", 0.0, 0.1667, 0.073], ["Si", 0.1667, 0.5, 0.117], ["Si", 0.3333, 0.8333, 0.117], ["Si", 0.1667, 1.0, 0.117], ["Si", 0.3333, 0.3333, 0.117], ["Si", 0.5, 0.6667, 0.117], ["Si", 0.5, 0.1667, 0.117], ["Si", 0.6667, 0.5, 0.117], ["Si", 0.8333, 0.8333, 0.117], ["Si", 0.6667, 1.0, 0.117], ["Si", 0.8333, 0.3333, 0.117], ["Si", 0.0, 0.6667, 0.117], ["Si", 0.0, 0.1667, 0.117], ["C", 0.1667, 0.6667, 0.1317], ["C", 0.3333, 0.0, 0.1317], ["C", 0.1667, 0.1667, 0.1317], ["C", 0.3333, 0.5, 0.1317], ["C", 0.5, 0.8333, 0.1317], ["C", 0.5, 0.3333, 0.1317], ["C", 0.6667, 0.6667, 0.1317], ["C", 0.8333, 0.0, 0.1317], ["C", 0.6667, 0.1667, 0.1317], ["C", 0.8333, 0.5, 0.1317], ["C", 0.0, 0.8333, 0.1317], ["C", 0.0, 0.3333, 0.1317], ["Si", 0.1667, 0.6667, 0.1755], ["Si", 0.3333, 0.0, 0.1755], ["Si", 0.1667, 0.1667, 0.1755], ["Si", 0.3333, 0.5, 0.1755], ["Si", 0.5, 0.8333, 0.1755], ["Si", 0.5, 0.3333, 0.1755], ["Si", 0.6667, 0.6667, 0.1755], ["Si", 0.8333, 0.0, 0.1755], ["Si", 0.6667, 0.1667, 0.1755], ["Si", 0.8333, 0.5, 0.1755], ["Si", 0.0, 0.8333, 0.1755], ["Si", 0.0, 0.3333, 0.1755], ["C", 1.0, 0.5, 0.19], ["C", 0.1667, 0.8333, 0.19], ["C", 0.0, 0.0, 0.19], ["C", 0.1667, 0.3333, 0.19], ["C", 0.3333, 0.6667, 0.19], ["C", 0.3333, 0.1667, 0.19], ["C", 0.5, 0.5, 0.19], ["C", 0.6667, 0.8333, 0.19], ["C", 0.5, 1.0, 0.19], ["C", 0.6667, 0.3333, 0.19], ["C", 0.8333, 0.6667, 0.19], ["C", 0.8333, 0.1667, 0.19], ["Si", 1.0, 0.5, 0.234], ["Si", 0.1667, 0.8333, 0.234], ["Si", 0.0, 0.0, 0.234], ["Si", 0.1667, 0.3333, 0.234], ["Si", 0.3333, 0.6667, 0.234], ["Si", 0.3333, 0.1667, 0.234], ["Si", 0.5, 0.5, 0.234], ["Si", 0.6667, 0.8333, 0.234], ["Si", 0.5, 1.0, 0.234], ["Si", 0.6667, 0.3333, 0.234], ["Si", 0.8333, 0.6667, 0.234], ["Si", 0.8333, 0.1667, 0.234], ["C", 0.1667, 0.6667, 0.2487], ["C", 0.3333, 0.0, 0.2487], ["C", 0.1667, 0.1667, 0.2487], ["C", 0.3333, 0.5, 0.2487], ["C", 0.5, 0.8333, 0.2487], ["C", 0.5, 0.3333, 0.2487], ["C", 0.6667, 0.6667, 0.2487], ["C", 0.8333, 0.0, 0.2487], ["C", 0.6667, 0.1667, 0.2487], ["C", 0.8333, 0.5, 0.2487], ["C", 0.0, 0.8333, 0.2487], ["C", 0.0, 0.3333, 0.2487], ["H", 0.1667, 0.6667, 0.2736], ["H", 0.3333, 0.0, 0.2736], ["H", 0.1667, 0.1667, 0.2736], ["H", 0.3333, 0.5, 0.2736], ["H", 0.5, 0.8333, 0.2736], ["H", 0.5, 0.3333, 0.2736], ["H", 0.6667, 0.6667, 0.2736], ["H", 0.8333, 0.0, 0.2736], ["H", 0.6667, 0.1667, 0.2736], ["H", 0.8333, 0.5, 0.2736], ["H", 0.0, 0.8333, 0.2736], ["H", 0.0, 0.3333, 0.2736], ["O", 0.3821, 0.8802, 0.789], ["Hf", 0.3354, 0.3222, 0.8752], ["Hf", 0.6829, 0.4533, 0.8737], ["O", 0.6539, 0.3183, 0.9625], ["O", 0.1338, 0.4874, 0.7884], ["O", 0.6674, 0.8221, 0.6745], ["Hf", 0.513, 0.5598, 0.8094], ["O", 0.6385, 0.495, 0.7796], ["O", 0.6994, 0.992, 0.7943], ["Ti", 0.6686, 0.9915, 0.9329], ["O", 0.9958, 0.9914, 0.8294], ["O", 0.1584, 0.8074, 0.6757], ["O", 0.6541, 0.1689, 0.7327], ["O", 0.8898, 0.2111, 0.8435], ["Ti", 0.5408, 0.8462, 0.8619], ["O", 0.1124, 0.6325, 0.9025], ["O", 0.4579, 0.8202, 0.7275], ["O", 0.5021, 0.3186, 0.9016], ["Ti", 0.2872, 0.8076, 0.7081], ["O", 0.7087, 0.2961, 0.854], ["Hf", 0.9995, 0.2026, 0.7065], ["O", 0.4613, 0.2737, 0.7342], ["Hf", 0.3548, 0.0142, 0.8184], ["O", 0.1995, 0.8514, 0.8494], ["O", 0.5078, 0.5095, 0.9634], ["O", 0.8234, 0.3348, 0.7855], ["O", 0.2331, 0.0404, 0.7875], ["O", 0.3399, 0.0011, 0.9107], ["Hf", 0.6346, 0.322, 0.7597], ["Ti", 0.9875, 0.4946, 0.7658], ["O", 0.8439, 0.019, 0.7235], ["O", 0.8344, 0.06, 0.9077], ["O", 0.9955, 0.01, 0.6748], ["O", 0.8872, 0.6223, 0.8647], ["O", 0.8288, 0.4954, 0.735], ["O", 0.7034, 0.6088, 0.9086], ["O", 0.2999, 0.971, 0.7243], ["O", 0.3318, 0.6546, 0.9609], ["O", 0.4987, 0.5162, 0.6746], ["O", 0.6759, 0.6998, 0.7309], ["Hf", 0.7075, 0.1687, 0.817], ["Hf", 0.0219, 0.1554, 0.9321], ["O", 0.3431, 0.1643, 0.9627], ["Hf", 0.1865, 0.9811, 0.8857], ["O", 0.7396, 0.7143, 0.8116], ["Hf", 0.9105, 0.6303, 0.924], ["Ti", 0.0747, 0.0547, 0.7907], ["O", 0.4981, 0.7001, 0.7804], ["O", 0.0193, 0.3529, 0.7363], ["O", 0.0548, 0.2179, 0.7928], ["Ti", 0.068, 0.6569, 0.8612], ["O", 0.9073, 0.9075, 0.7748], ["Hf", 0.5512, 0.6391, 0.9282], ["Hf", 0.1804, 0.5195, 0.9292], ["O", 0.2047, 0.3596, 0.8493], ["Ti", 0.9599, 0.6244, 0.7037], ["O", 0.9798, 0.507, 0.6745], ["Hf", 0.8224, 0.6842, 0.7664], ["Hf", 0.4919, 0.6519, 0.7053], ["O", 0.1545, 0.3366, 0.9609], ["Ti", 0.8053, 0.9047, 0.8164], ["O", 0.3396, 0.5053, 0.7293], ["Hf", 0.2106, 0.3786, 0.7602], ["O", 0.3425, 0.6857, 0.676], ["O", 0.6579, 0.8259, 0.9607], ["O", 0.0069, 0.0103, 0.9627], ["O", 0.8503, 0.6744, 0.9635], ["O", 0.1271, 0.6584, 0.7278], ["O", 0.0187, 0.5273, 0.9596], ["O", 0.5414, 0.1844, 0.7969], ["Ti", 0.5194, 0.8666, 0.7697], ["O", 0.4987, 0.9996, 0.6747], ["O", 0.0278, 0.3341, 0.909], ["O", 0.3221, 0.1621, 0.6756], ["O", 0.0465, 0.4973, 0.8446], ["O", 0.9564, 0.7801, 0.7273], ["O", 0.6605, 0.3162, 0.6747], ["O", 0.1455, 0.3214, 0.674], ["O", 0.3154, 0.1429, 0.8522], ["Ti", 0.0698, 0.3518, 0.8251], ["O", 0.6409, 0.1241, 0.9098], ["O", 0.8133, 0.4201, 0.9066], ["O", 0.5212, 0.0069, 0.9615], ["O", 0.5271, 0.0012, 0.8432], ["O", 0.1687, 0.1576, 0.9021], ["O", 0.8284, 0.1745, 0.6744], ["O", 0.3534, 0.5041, 0.9081], ["O", 0.5215, 0.4576, 0.85], ["O", 0.8307, 0.1418, 0.9617], ["Hf", 0.839, 0.853, 0.7039], ["O", 0.0205, 0.8274, 0.908], ["O", 0.1566, 0.1833, 0.7346], ["Ti", 0.2999, 0.1396, 0.7173], ["Ti", 0.6559, 0.1595, 0.6925], ["O", 0.4583, 0.6802, 0.8427], ["O", 0.3478, 0.3914, 0.7922], ["O", 0.8444, 0.6754, 0.6746], ["Hf", 0.4947, 0.1751, 0.9332], ["Hf", 0.8317, 0.256, 0.8875], ["O", 0.9686, 0.6358, 0.7844], ["O", 0.5522, 0.8229, 0.9069], ["O", 0.7249, 0.908, 0.8539]]}, "definitions": "The barrier for holes is the channel's valence edge less the insulator's, and that for electrons is the insulator's conduction edge less the channel's. By our own rule, the glass's valence edge passes over one filled level for every 20 anions, which in oxides usually puts it 0.2 to 0.7 eV under the highest, and with nitrogen can put it further. Its conduction edge passes over up to as many empty levels that are spread over fewer than ten atoms.", "run_times": ["r²SCAN and HSE06 on the channel's crystal (8 atoms): 8 s on 16 vCPUs (Intel Xeon).", "melt, quench and vibrations of the glass with PET-MAD, 6 runs (105 atoms): 1,919 to 3,175 s each on 4 vCPUs (AMD EPYC).", "r²SCAN relaxation of the glass in the DFT code, 6 runs (105 atoms): 136 to 359 s each on 16 vCPUs (AMD EPYC).", "levels of the glass in the DFT code, once with HSE06 and twice with dielectric-dependent PBE0, 6 runs (105 atoms): 445 to 846 s each on 16 vCPUs (AMD EPYC, Intel Xeon).", "melt and quench of the insulator on the channel with PET-MAD, 10 runs (270 atoms): 903 to 2,953 s each on 16 vCPUs (AMD EPYC, Intel Xeon).", "r²SCAN relaxation of the stack in the DFT code, 10 runs (366 atoms): 216 to 554 s each on 16 vCPUs (AMD EPYC, Intel Xeon)."]}